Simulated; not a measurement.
{"formula": "Li2Ta4O11", "space_group": "R-3c", "property": "vacancy", "of": {"defect": "O vacancy", "site": ["O", "12c", 0, 0, 0.0933], "charge": 0}, "method": {"name": "r²SCAN supercell, relaxed in a fixed cell", "program": "dft", "known_error": "In 25 pure metals the vacancy's energy was 0.3 eV from the measured one on average and up to 1.1 eV off, and O's in twelve oxides 0.8 eV and up to 1.9; no alloy or metallic compound was checked, and of magnetic compounds only two oxides, whose O vacancies were 0.3 and 0.9 eV too high."}, "notes": ["It is in a supercell of 102 atoms that repeats every 10.8 Å.", "In the compound the chemical potential of O is at most its element's, and wherever it is lower, the vacancy costs less by as much.", "Only the neutral defect was calculated, though in a crystal with a gap a charged one may cost less.", "An element's sites are numbered in the order in which the structure lists them.", "The values leave out spin–orbit coupling.", "The remaining notes are on the crystal's structure and ground state.", "In a wide-gap oxide of Ti, V, Nb, Ta, Mo or W, the gap in r²SCAN is typically 0 to 15% below the measured edge of absorption, by our tests.", "With spin–orbit coupling a gap in r²SCAN is usually too narrow, so it needn't be nearer the real one than the gap without."], "values": {"formation_energy_with_its_atom_put_in_its_element_eV": 5.0, "the_same_with_no_atom_moved_eV": 5.76, "element_as": "O₂ molecules", "change_of_net_moment_muB": 0.0}, "structure": {"cell": {"a": 6.219, "c": 36.579}, "sites": [["Li", "12c", 0, 0, 0.1476], ["Ta", "6b", 0, 0, 0], ["Ta", "18e", 0.3586, 0, 0.25], ["O", "12c", 0, 0, 0.0933], ["O", "18e", 0.756, 0, 0.25], ["O", "36f", 0.0575, 0.2872, 0.531]], "relaxed_in": "r²SCAN", "starting_structure": "a calculated one from the Materials Project"}, "ground_state": {"method": "r²SCAN", "program": "dft", "energy_above_hull_meV_per_atom": 31, "magnetic_order": "none"}, "notes_on_the_results": {"notes": ["Of the sites that DFT relaxed, the cheapest is O1.", "Relaxing moves the nearest atoms: 1 Li by 0.23 Å outwards; 3 Ta by 0.12 Å inwards.", "The crystal's gap in r²SCAN is 3.97 eV, and the vacancy leaves 2.0 electrons in it, about 2.0 eV above the valence band.", "A learned potential (PET-OMat) gave DFT its first guesses, and found no other low minimum by pushing the atoms around this vacancy. Also relaxed: O2, 0.90 eV higher (its largest move is O's 0.16 Å and its highest filled level lies about 2.9 eV above the valence band); O3, 1.70 eV higher (its largest move is Li's 0.43 Å and its highest filled level lies about 3.1 eV above the valence band)."]}, "run_times": {"this_property": ["The learned potential PET-OMat, relaxations of a supercell with a vacancy (101 atoms, 3 defect positions): 4.0 min on 16 vCPUs (AMD EPYC).", "r²SCAN relaxation in a fixed cell, 6 runs (5 k-points): from 26 s (102 atoms, 7 steps) to 78 s (101 atoms, 9 steps) on 16 vCPUs, summing to 5.2 min.", "r²SCAN single point, 14 runs (101 atoms): from 19 s (5 k-points) to 98 s (18 k-points) on 16 vCPUs, summing to 11 min.", "r²SCAN single point, 2 runs (34 atoms): 7 s (15 k-points) and 16 s (54 k-points) on 4 vCPUs (Intel Xeon 6975P-C).", "Together these used 5.5 vCPU-hours.", "Its runs, timed or not, include those on the perfect crystal, but not any shared ones behind its element's energy."]}}